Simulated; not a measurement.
{"formula": "Ag3TeS4", "space_group": "Pmn2_1", "property": "plasma frequency and Fermi velocity", "method": {"name": "r²SCAN+rVV10", "program": "The DFT code and BoltzTraP2 26.3.1", "known_error": "In our tests on 28 metals, its plasma frequencies missed the measured ones by 13% in the median and were mostly too high, most of all in the magnets Fe and FeSn, at 1.7 and 2.6 times the measured."}, "notes": ["BoltzTraP2 interpolated the bands from 260 irreducible k-points. The sums over the Fermi surface are at 300 K, without spin–orbit coupling. The plasma frequency is Drude's, unscreened. All electrons are taken to have one mean free path λ, which isn't calculated. Correlations that make electrons heavier are left out."], "caution": "Some of these results are doubtful; see the notes after them.", "values": {"plasma_frequency_eV": 2.18, "rms_fermi_velocity_1e5_m_per_s": 3.39, "resistivity_times_mean_free_path_1e-16_ohm_m2": 38.9, "lowest_plasma_frequency_eV": 0.5, "highest_plasma_frequency_eV": 3.64, "resistivity_times_mean_free_path_along_best_axis_1e-16_ohm_m2": 15.1, "resistivity_times_mean_free_path_along_worst_axis_1e-16_ohm_m2": 335}, "structure": {"cell": {"a": 8.79, "b": 6.57, "c": 6.486}, "sites": [["Ag", "2a", 0, 0.1211, 0], ["Ag", "4b", 0.2456, 0.3173, 0.496], ["Te", "2a", 0, 0.7879, 0.5306], ["S", "2a", 0, 0.1458, 0.6118], ["S", "2a", 0, 0.7749, 0.1607], ["S", "4b", 0.2284, 0.3087, 0.1098]], "relaxed_in": "r²SCAN+rVV10", "starting_structure": "a calculated one from the Alexandria database"}, "ground_state": {"method": "r²SCAN+rVV10", "program": "dft", "energy_above_hull_meV_per_atom": 132, "magnetic_order": "none"}, "notes_on_the_results": {"notes": ["The plasma frequency is 3.64 eV along a, 0.85 along c and 0.50 along b, with a root mean square of 2.18. On their own k-mesh, these sums have 0.37 states per eV and atom at the Fermi level.", "The resistivity times λ is 15.1 × 10⁻¹⁶ Ω m² along a, 126 along c and 335 along b, with a harmonic mean of 38.9.", "Its free electrons move almost only along one direction. Such a metal often opens a gap by a Peierls distortion, which needs a larger cell or less symmetry than the relaxation allows."]}, "run_times": {"this_property": ["r²SCAN+rVV10 single point with band energies, 5 runs (16 atoms, 120 k-points): from 23 s (bands at 260 k-points) to 59 s (bands at 320 k-points) on 16 vCPUs, summing to 3.2 min.", "BoltzTraP2, band interpolation and Boltzmann transport, 3 runs (16 atoms): from 2 s (6 bands, 45 irreducible k-points) to 3 s (5 bands, 260 irreducible k-points) on 4 vCPUs (AMD EPYC), summing to 8 s.", "Together these used 51 vCPU-minutes."]}}